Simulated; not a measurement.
{"formula": "Ca2Rh2In", "space_group": "C2/c", "property": "plasma frequency and Fermi velocity", "method": {"name": "r²SCAN", "program": "The DFT code and BoltzTraP2 26.3.1", "known_error": "In our tests on 28 metals, its plasma frequencies missed the measured ones by 13% in the median and were mostly too high, most of all in the magnets Fe and FeSn, at 1.7 and 2.6 times the measured."}, "notes": ["BoltzTraP2 interpolated the bands from 690 irreducible k-points. The sums over the Fermi surface are at 300 K, without spin–orbit coupling. The plasma frequency is Drude's, unscreened. All electrons are taken to have one mean free path λ, which isn't calculated. Correlations that make electrons heavier are left out."], "values": {"plasma_frequency_eV": 3.08, "rms_fermi_velocity_1e5_m_per_s": 4.37, "resistivity_times_mean_free_path_1e-16_ohm_m2": 23.7, "lowest_plasma_frequency_eV": 2.83, "highest_plasma_frequency_eV": 3.33, "resistivity_times_mean_free_path_along_best_axis_1e-16_ohm_m2": 20.8, "resistivity_times_mean_free_path_along_worst_axis_1e-16_ohm_m2": 29.2}, "structure": {"cell": {"a": 10.242, "b": 5.657, "c": 7.911, "beta": 104.32}, "sites": [["Ca", "8f", 0.1471, 0.1445, 0.1455], ["Rh", "8f", 0.1415, 0.3499, 0.5098], ["In", "4e", 0, 0.6214, 0.25]], "relaxed_in": "r²SCAN", "starting_structure": "a calculated one, made by putting other elements into a structure from the Materials Project or the Crystallography Open Database and relaxing it with the learned potential PET-OMat"}, "ground_state": {"method": "r²SCAN", "program": "dft", "energy_above_hull_meV_per_atom": 14, "magnetic_order": "none"}, "notes_on_the_results": {"notes": ["The plasma frequency is 3.33 eV at 10° from [10−1], 3.04 along b and 2.83 at 22° from the normal to the ab plane, with a root mean square of 3.08. On their own k-mesh, these sums have 0.42 states per eV and atom at the Fermi level.", "The resistivity times λ is 20.8 × 10⁻¹⁶ Ω m² at 20° from a, 22.6 along b and 29.2 at 20° from the normal to the ab plane, with a harmonic mean of 23.7.", "The remaining notes are on the crystal's structure and ground state.", "The crystal lies 14 meV per atom above another structure of this formula, one from OQMD in space group Immm."]}, "run_times": {"this_property": ["r²SCAN single point with band energies, 5 runs (10 atoms, 200 k-points): from 13 s (bands at 93 k-points) to 28 s (bands at 320 k-points) on 16 vCPUs (AMD EPYC), summing to 1.8 min.", "BoltzTraP2, band interpolation and Boltzmann transport, 3 runs (10 atoms): from 2 s (6 bands, 93 irreducible k-points) to 4 s (7 bands, 690 irreducible k-points) on 4 vCPUs (AMD EPYC), summing to 9 s.", "Together these used 29 vCPU-minutes."]}}